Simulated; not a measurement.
{"material": "amorphous Hf₀.₇Ta₀.₃O₂.₁₅ on Si", "family": "amorphous insulators on silicon, germanium and other cubic channels", "design": {"channel": "Si", "host": "Hf", "guest": "Ta", "share": 0.3, "nitrogen": 0}, "what": "one periodic stack of amorphous Hf₀.₇Ta₀.₃O₂.₁₅ and Si(001), with two interfaces", "formula": "Hf24Ta10O89Si88", "method": "A stack is periodic, with two abrupt interfaces on Si(001), and has no native oxide, interlayer, hydrogen or fixed charge. The insulator has just enough extra anions to take the electrons of the faces' cut bonds. The insulator was melted and quenched between the faces by the learned potential PET-MAD, with every mass set to 25 u, under restraints that keep the channel whole, its back bonds free of anions, the anions apart and the film unpolarised. Then r²SCAN relaxed it for up to about eight steps at one k-point, with the channel's inner planes held, and lined up the two sides by the potentials at their atoms. The insulator's edges are medians over 6 cells of the glass alone, which PET-MAD quenched and r²SCAN relaxed. They are from PBE0 with 1/ε∞ of exact exchange, in one snapshot of PET-MAD's zero-point and 300 K vibrations. The channel's edges are HSE06's at r²SCAN's lattice, with the valence edge raised as spin–orbit coupling raises r²SCAN's. The code is our DFT code, but for the channel's lattice and spin–orbit shift and the glass's ε∞, which are VASP's.", "check_against_measurements": {"summary": "This method failed its check, against internal photoemission from one group on 12 channels and photoemission from seven groups on silicon. Between channels, a change in the insulator's conduction edge over the channel's valence edge was 0.68 eV off (root mean square), where 0.5 was allowed and predicting no change gives 0.70. A change of insulator was 0.69 eV off for electrons, against 0.64, and 0.87 for holes, against 0.92. Without silica, both were about twice as far off as predicting no change. Against internal photoemission, the conduction edges of insulators other than silica lay 0.5 eV too low on silicon, on average, and 0.5 eV too high on germanium. Barriers for holes were 0.7 eV too high on average, and Al₂O₃'s and HfO₂'s on silicon 0.9 to 2.3 eV too high. Nine of the alloy channels weren't compared, SiGe among them. The channel's gap, which the barrier for electrons subtracts, is unchecked, as are the density, the permittivity and the bonds.", "properties": {}}, "caveats": ["The potential feels no long-range field, and it sets where the ions near the interface end up, and so the interface's dipole. Melting eight pairs again in r²SCAN moved their mean barriers by up to 0.7 eV, and the standard errors leave that out.", "A stack has a gap if r²SCAN gives it over 0.3 eV at its one k-point. The others are averaged in, and the mean is unsound if they are the majority.", "By our own rule, a cell is partly crystallised if its cations' strongest Bragg peak is over half a perfect crystal's. Glassy ones have 0.15 to 0.4 of it, and some lie between.", "The hybrid's gaps of these glasses can miss those of real films by about 2 eV either way. Silica's is 9.9 eV against a measured 8.9 (Afanas'ev and Stesmans, 2000)."], "against_photoemission": "This very pair wasn't compared. In the check's HfO₂ on Si, the insulator's conduction edge over the channel's valence edge is 0.65 eV below the median of 3 series of measurements (whose values span 0.1 eV), and the barrier for holes is 1.12 eV above the median of 6 series of measurements (whose values span 0.6 eV). In the check's Hf₀.₇Si₀.₃O₂ on Si, the insulator's conduction edge over the channel's valence edge is 0.37 eV below the median of 2 series of measurements (whose values span 0.5 eV), and the barrier for holes is 1.20 eV above the median of 2 series of measurements (whose values span 0.6 eV). In the check's Hf₀.₉Si₀.₁O₂ on Si, the insulator's conduction edge over the channel's valence edge is 0.25 eV below one group's measured value, and the barrier for holes is 0.63 eV above one group's measured value. This design may miss by another amount.", "this_stack": {"electron_barrier_ev": 1.313, "hole_barrier_ev": 3.331, "r2scan_gap_at_one_k_point_ev": 0.964}, "mean_of_all_stacks": {"electron_barrier_ev": 1.02, "hole_barrier_ev": 3.621, "percent_with_a_gap": 100.0}, "partly_crystallised": false, "strongest_bragg_peak_of_the_cations": 0.326, "mean_atom_of_the_channel_faces": {"bonds_to_insulator_anions": 2.0, "bonds_to_insulator_cations": 0.0, "bonds_along_the_face": 0.0, "share_with_under_four_bonds": 0.0}, "largest_force_left_ev_angstrom": 0.081, "quench_ps": 13.8, "structure_from_learned_potential": {"lattice_angstrom": [[10.88, 0.0, 0.0], [0.0, 10.88, 0.0], [0.0, 0.0, 31.736]], "sites_fractional": [["Si", 0.9829, 0.9826, 0.4374], ["Si", 0.26, 0.2911, 0.4235], ["Si", 0.9703, 0.4762, 0.4285], ["Si", 0.2835, 0.7498, 0.4334], ["Si", 0.4686, 0.9749, 0.434], ["Si", 0.7788, 0.2567, 0.4329], ["Si", 0.4863, 0.4797, 0.4291], ["Si", 0.767, 0.7799, 0.4396], ["Si", 0.1155, 0.3851, 0.3805], ["Si", 0.3671, 0.1237, 0.3903], ["Si", 0.1257, 0.8653, 0.3942], ["Si", 0.3892, 0.6272, 0.3846], ["Si", 0.6277, 0.3628, 0.3897], ["Si", 0.882, 0.1186, 0.388], ["Si", 0.6248, 0.8794, 0.3911], ["Si", 0.8636, 0.6299, 0.3914], ["Si", 0.9985, 0.2456, 0.3421], ["Si", 0.2428, 0.9966, 0.3464], ["Si", 0.9988, 0.7476, 0.3468], ["Si", 0.2537, 0.5071, 0.342], ["Si", 0.4984, 0.2446, 0.3451], ["Si", 0.749, 0.0009, 0.345], ["Si", 0.509, 0.7554, 0.3433], ["Si", 0.7453, 0.4999, 0.3457], ["Si", 0.125, 0.125, 0.3], ["Si", 0.375, 0.375, 0.3], ["Si", 0.125, 0.625, 0.3], ["Si", 0.375, 0.875, 0.3], ["Si", 0.625, 0.125, 0.3], ["Si", 0.875, 0.375, 0.3], ["Si", 0.625, 0.625, 0.3], ["Si", 0.875, 0.875, 0.3], ["Si", 0.0, 0.0, 0.2571], ["Si", 0.25, 0.25, 0.2571], ["Si", 0.0, 0.5, 0.2571], ["Si", 0.25, 0.75, 0.2571], ["Si", 0.5, 0.0, 0.2571], ["Si", 0.75, 0.25, 0.2571], ["Si", 0.5, 0.5, 0.2571], ["Si", 0.75, 0.75, 0.2571], ["Si", 0.125, 0.375, 0.2143], ["Si", 0.375, 0.125, 0.2143], ["Si", 0.125, 0.875, 0.2143], ["Si", 0.375, 0.625, 0.2143], ["Si", 0.625, 0.375, 0.2143], ["Si", 0.875, 0.125, 0.2143], ["Si", 0.625, 0.875, 0.2143], ["Si", 0.875, 0.625, 0.2143], ["Si", 0.0, 0.25, 0.1714], ["Si", 0.25, 0.0, 0.1714], ["Si", 0.0, 0.75, 0.1714], ["Si", 0.25, 0.5, 0.1714], ["Si", 0.5, 0.25, 0.1714], ["Si", 0.75, 0.0, 0.1714], ["Si", 0.5, 0.75, 0.1714], ["Si", 0.75, 0.5, 0.1714], ["Si", 0.125, 0.125, 0.1286], ["Si", 0.375, 0.375, 0.1286], ["Si", 0.125, 0.625, 0.1286], ["Si", 0.375, 0.875, 0.1286], ["Si", 0.625, 0.125, 0.1286], ["Si", 0.875, 0.375, 0.1286], ["Si", 0.625, 0.625, 0.1286], ["Si", 0.875, 0.875, 0.1286], ["Si", 0.0023, 0.9955, 0.0868], ["Si", 0.2526, 0.2523, 0.0848], ["Si", 0.9988, 0.5047, 0.0837], ["Si", 0.2543, 0.7482, 0.0868], ["Si", 0.4964, 0.9992, 0.0879], ["Si", 0.7514, 0.2525, 0.0874], ["Si", 0.5015, 0.4959, 0.0859], ["Si", 0.7568, 0.7474, 0.0846], ["Si", 0.1308, 0.3839, 0.0422], ["Si", 0.3805, 0.1222, 0.0433], ["Si", 0.1333, 0.8736, 0.0446], ["Si", 0.3779, 0.6236, 0.0444], ["Si", 0.6326, 0.3761, 0.0431], ["Si", 0.8771, 0.126, 0.0473], ["Si", 0.6195, 0.8735, 0.0476], ["Si", 0.8876, 0.6348, 0.0362], ["Si", 0.0208, 0.2327, 0.007], ["Si", 0.2294, 0.0217, 0.0029], ["Si", 0.0482, 0.7432, 0.9936], ["Si", 0.2434, 0.5229, 0.9983], ["Si", 0.5356, 0.2181, 0.0048], ["Si", 0.7335, 0.0125, 0.0099], ["Si", 0.5188, 0.7328, 0.0034], ["Si", 0.7325, 0.5252, 0.0002], ["O", 0.097, 0.3452, 0.6258], ["O", 0.6183, 0.0838, 0.8337], ["O", 0.878, 0.4751, 0.6661], ["O", 0.1628, 0.8488, 0.5968], ["O", 0.4326, 0.8488, 0.8557], ["O", 0.4038, 0.8438, 0.6086], ["Ta", 0.5198, 0.6962, 0.7507], ["Hf", 0.9989, 0.7822, 0.6218], ["O", 0.7905, 0.5066, 0.8534], ["O", 0.387, 0.6744, 0.7928], ["O", 0.2882, 0.8108, 0.6781], ["O", 0.5223, 0.0356, 0.4766], ["O", 0.9325, 0.4323, 0.7615], ["O", 0.0618, 0.3801, 0.8882], ["Ta", 0.9554, 0.8097, 0.8137], ["O", 0.8465, 0.2197, 0.8721], ["Hf", 0.7234, 0.5847, 0.9026], ["Ta", 0.9448, 0.3586, 0.7033], ["O", 0.7447, 0.1873, 0.4766], ["O", 0.1915, 0.031, 0.6847], ["O", 0.8742, 0.8832, 0.4524], ["O", 0.6774, 0.3541, 0.6309], ["O", 0.8733, 0.9059, 0.6109], ["Hf", 0.274, 0.953, 0.6335], ["O", 0.3203, 0.4665, 0.958], ["O", 0.3297, 0.3614, 0.8783], ["O", 0.3439, 0.4194, 0.53], ["Ta", 0.1215, 0.9595, 0.9101], ["Hf", 0.0556, 0.4868, 0.5867], ["O", 0.5337, 0.2942, 0.6943], ["O", 0.1273, 0.1309, 0.9978], ["O", 0.4255, 0.598, 0.7074], ["O", 0.6166, 0.5761, 0.6519], ["Hf", 0.6364, 0.1025, 0.5186], ["O", 0.0394, 0.0586, 0.4775], ["O", 0.0966, 0.3695, 0.5378], ["Ta", 0.8991, 0.2255, 0.5939], ["O", 0.2586, 0.6539, 0.4713], ["O", 0.0391, 0.5254, 0.4695], ["Hf", 0.4479, 0.7161, 0.8999], ["O", 0.8333, 0.7179, 0.9204], ["O", 0.0946, 0.4921, 0.7091], ["O", 0.6751, 0.9207, 0.5391], ["O", 0.8018, 0.9224, 0.9769], ["O", 0.2163, 0.8848, 0.8708], ["O", 0.5611, 0.797, 0.7039], ["O", 0.6462, 0.5869, 0.765], ["O", 0.1231, 0.7095, 0.8204], ["Hf", 0.7026, 0.9655, 0.6034], ["O", 0.7617, 0.4769, 0.9531], ["O", 0.1446, 0.6197, 0.6282], ["O", 0.4484, 0.6728, 0.5457], ["O", 0.0775, 0.2465, 0.7076], ["O", 0.7984, 0.2817, 0.7227], ["O", 0.882, 0.3945, 0.5807], ["Hf", 0.2928, 0.6959, 0.5824], ["O", 0.3042, 0.4022, 0.6765], ["Ta", 0.4437, 0.3894, 0.9204], ["Ta", 0.2843, 0.7939, 0.8191], ["O", 0.0309, 0.1428, 0.5717], ["O", 0.5407, 0.5106, 0.4758], ["O", 0.6283, 0.6338, 0.9924], ["Ta", 0.9954, 0.2259, 0.9041], ["O", 0.1729, 0.4623, 0.8045], ["O", 0.6387, 0.1161, 0.9903], ["O", 0.7706, 0.1328, 0.572], ["Hf", 0.5089, 0.7328, 0.6494], ["O", 0.0364, 0.8304, 0.9509], ["O", 0.9169, 0.6255, 0.5989], ["O", 0.3772, 0.6047, 0.6295], ["O", 0.4713, 0.2694, 0.9618], ["O", 0.314, 0.1407, 0.625], ["O", 0.1377, 0.1315, 0.8913], ["O", 0.1846, 0.2911, 0.4684], ["O", 0.2434, 0.9724, 0.9543], ["O", 0.9703, 0.2745, 0.9603], ["O", 0.0165, 0.8965, 0.7697], ["O", 0.6636, 0.5626, 0.5612], ["Hf", 0.153, 0.8782, 0.7201], ["O", 0.3565, 0.4016, 0.4396], ["Hf", 0.2053, 0.2525, 0.6635], ["O", 0.9553, 0.0468, 0.9251], ["O", 0.9809, 0.8798, 0.8714], ["Hf", 0.7814, 0.4949, 0.7915], ["Hf", 0.49, 0.4313, 0.6571], ["O", 0.4502, 0.3692, 0.6004], ["Hf", 0.6211, 0.7385, 0.5395], ["O", 0.9138, 0.6466, 0.7914], ["Hf", 0.7631, 0.5157, 0.6164], ["Hf", 0.2418, 0.5926, 0.6833], ["Hf", 0.2034, 0.4874, 0.4955], ["Hf", 0.1997, 0.4807, 0.863], ["O", 0.5509, 0.2727, 0.5294], ["O", 0.8864, 0.219, 0.6521], ["O", 0.5805, 0.3077, 0.8883], ["Ta", 0.6839, 0.2318, 0.8495], ["O", 0.6391, 0.7861, 0.6062], ["O", 0.5298, 0.5401, 0.9141], ["O", 0.8767, 0.3667, 0.4447], ["O", 0.792, 0.8512, 0.8194], ["O", 0.1445, 0.629, 0.9826], ["O", 0.0241, 0.8113, 0.6811], ["O", 0.1685, 0.5954, 0.549], ["Hf", 0.5167, 0.4542, 0.5343], ["Hf", 0.6906, 0.2227, 0.6752], ["O", 0.2637, 0.902, 0.7767], ["O", 0.6186, 0.7226, 0.8756], ["Hf", 0.0756, 0.5671, 0.7671], ["O", 0.375, 0.8634, 0.4492], ["O", 0.5648, 0.833, 0.7838], ["Ta", 0.8506, 0.8912, 0.9201], ["O", 0.6912, 0.3323, 0.8037], ["O", 0.7003, 0.7311, 0.4824], ["O", 0.4583, 0.7746, 0.9587], ["O", 0.1827, 0.6892, 0.7366], ["O", 0.2973, 0.6312, 0.8791], ["Hf", 0.119, 0.1852, 0.5161], ["O", 0.535, 0.0787, 0.5765], ["Hf", 0.6196, 0.8921, 0.8388], ["O", 0.6667, 0.0519, 0.657], ["O", 0.2768, 0.1363, 0.5366], ["O", 0.7126, 0.948, 0.8954], ["Hf", 0.4103, 0.2067, 0.5712]]}, "structure_after_r2scan": {"lattice_angstrom": [[10.88, 0.0, 0.0], [0.0, 10.88, 0.0], [0.0, 0.0, 31.736]], "sites_fractional": [["Si", 0.9868, 0.9841, 0.4326], ["Si", 0.2608, 0.2939, 0.4222], ["Si", 0.9723, 0.4781, 0.425], ["Si", 0.2807, 0.753, 0.4302], ["Si", 0.4705, 0.9747, 0.4291], ["Si", 0.7784, 0.2594, 0.4293], ["Si", 0.4881, 0.4793, 0.4276], ["Si", 0.7722, 0.7815, 0.4328], ["Si", 0.1181, 0.3857, 0.379], ["Si", 0.3673, 0.1266, 0.389], ["Si", 0.1265, 0.8656, 0.3914], ["Si", 0.3899, 0.6275, 0.3843], ["Si", 0.6268, 0.3635, 0.3878], ["Si", 0.8827, 0.1204, 0.3861], ["Si", 0.6259, 0.88, 0.3879], ["Si", 0.867, 0.6309, 0.3881], ["Si", 0.9994, 0.2469, 0.3411], ["Si", 0.244, 0.9975, 0.3453], ["Si", 0.0003, 0.7487, 0.3446], ["Si", 0.2557, 0.5079, 0.3414], ["Si", 0.4978, 0.2453, 0.3439], ["Si", 0.7502, 0.0023, 0.3434], ["Si", 0.5083, 0.7546, 0.3421], ["Si", 0.7458, 0.4998, 0.3444], ["Si", 0.125, 0.125, 0.3], ["Si", 0.375, 0.375, 0.3], ["Si", 0.125, 0.625, 0.3], ["Si", 0.375, 0.875, 0.3], ["Si", 0.625, 0.125, 0.3], ["Si", 0.875, 0.375, 0.3], ["Si", 0.625, 0.625, 0.3], ["Si", 0.875, 0.875, 0.3], ["Si", 0.0, 0.0, 0.2571], ["Si", 0.25, 0.25, 0.2571], ["Si", 0.0, 0.5, 0.2571], ["Si", 0.25, 0.75, 0.2571], ["Si", 0.5, 0.0, 0.2571], ["Si", 0.75, 0.25, 0.2571], ["Si", 0.5, 0.5, 0.2571], ["Si", 0.75, 0.75, 0.2571], ["Si", 0.125, 0.375, 0.2143], ["Si", 0.375, 0.125, 0.2143], ["Si", 0.125, 0.875, 0.2143], ["Si", 0.375, 0.625, 0.2143], ["Si", 0.625, 0.375, 0.2143], ["Si", 0.875, 0.125, 0.2143], ["Si", 0.625, 0.875, 0.2143], ["Si", 0.875, 0.625, 0.2143], ["Si", 0.0, 0.25, 0.1714], ["Si", 0.25, 0.0, 0.1714], ["Si", 0.0, 0.75, 0.1714], ["Si", 0.25, 0.5, 0.1714], ["Si", 0.5, 0.25, 0.1714], ["Si", 0.75, 0.0, 0.1714], ["Si", 0.5, 0.75, 0.1714], ["Si", 0.75, 0.5, 0.1714], ["Si", 0.125, 0.125, 0.1286], ["Si", 0.375, 0.375, 0.1286], ["Si", 0.125, 0.625, 0.1286], ["Si", 0.375, 0.875, 0.1286], ["Si", 0.625, 0.125, 0.1286], ["Si", 0.875, 0.375, 0.1286], ["Si", 0.625, 0.625, 0.1286], ["Si", 0.875, 0.875, 0.1286], ["Si", 0.0007, 0.9961, 0.0862], ["Si", 0.2505, 0.2527, 0.0841], ["Si", 0.9978, 0.5052, 0.083], ["Si", 0.2537, 0.7483, 0.0856], ["Si", 0.4949, 0.9991, 0.0872], ["Si", 0.7508, 0.2526, 0.0863], ["Si", 0.4996, 0.4968, 0.0852], ["Si", 0.754, 0.7488, 0.0838], ["Si", 0.1262, 0.3818, 0.0402], ["Si", 0.3757, 0.1207, 0.0419], ["Si", 0.1292, 0.8728, 0.043], ["Si", 0.375, 0.6209, 0.0418], ["Si", 0.6284, 0.3761, 0.0416], ["Si", 0.8732, 0.1224, 0.0453], ["Si", 0.6143, 0.8716, 0.0456], ["Si", 0.8823, 0.6342, 0.035], ["Si", 0.0164, 0.2289, 0.0048], ["Si", 0.2239, 0.0207, 0.0005], ["Si", 0.0418, 0.7417, 0.9923], ["Si", 0.2355, 0.5218, 0.9956], ["Si", 0.5297, 0.2182, 0.0034], ["Si", 0.7251, 0.0129, 0.0076], ["Si", 0.5149, 0.7304, 0.0001], ["Si", 0.7275, 0.5245, 0.9981], ["O", 0.079, 0.3215, 0.6217], ["O", 0.6027, 0.074, 0.8286], ["O", 0.8708, 0.4539, 0.6609], ["O", 0.1653, 0.83, 0.5924], ["O", 0.417, 0.8382, 0.8503], ["O", 0.4064, 0.8358, 0.6095], ["Ta", 0.5025, 0.6833, 0.7462], ["Hf", 0.9988, 0.7659, 0.6162], ["O", 0.7645, 0.5037, 0.8518], ["O", 0.3633, 0.6676, 0.7851], ["O", 0.2604, 0.7917, 0.6774], ["O", 0.53, 0.0296, 0.4715], ["O", 0.9109, 0.4253, 0.7593], ["O", 0.0454, 0.372, 0.8851], ["Ta", 0.937, 0.8033, 0.8114], ["O", 0.8315, 0.2103, 0.8702], ["Hf", 0.7075, 0.5814, 0.9025], ["Ta", 0.9347, 0.3476, 0.7024], ["O", 0.7413, 0.1938, 0.4734], ["O", 0.1743, 0.0191, 0.6814], ["O", 0.8769, 0.8854, 0.4467], ["O", 0.7106, 0.3147, 0.6142], ["O", 0.8815, 0.8931, 0.6012], ["Hf", 0.2662, 0.9276, 0.6327], ["O", 0.3028, 0.4652, 0.9526], ["O", 0.3186, 0.3519, 0.8751], ["O", 0.3535, 0.512, 0.5345], ["Ta", 0.1123, 0.9559, 0.909], ["Hf", 0.0538, 0.4786, 0.585], ["O", 0.5332, 0.2868, 0.68], ["O", 0.1236, 0.1306, 0.9915], ["O", 0.4082, 0.5764, 0.7009], ["O", 0.6082, 0.5458, 0.6441], ["Hf", 0.6384, 0.0983, 0.5141], ["O", 0.0475, 0.0599, 0.472], ["O", 0.1232, 0.3685, 0.5377], ["Ta", 0.89, 0.2242, 0.5914], ["O", 0.2512, 0.6649, 0.4701], ["O", 0.0382, 0.5266, 0.4671], ["Hf", 0.4322, 0.7101, 0.8976], ["O", 0.8235, 0.714, 0.9143], ["O", 0.0816, 0.4796, 0.71], ["O", 0.6845, 0.9141, 0.5324], ["O", 0.7838, 0.9219, 0.9722], ["O", 0.2009, 0.877, 0.8687], ["O", 0.5464, 0.7757, 0.6976], ["O", 0.6252, 0.57, 0.7607], ["O", 0.1023, 0.7035, 0.8173], ["Hf", 0.7117, 0.954, 0.5968], ["O", 0.757, 0.4728, 0.9509], ["O", 0.1241, 0.5984, 0.6301], ["O", 0.4564, 0.7328, 0.5339], ["O", 0.0666, 0.2362, 0.7068], ["O", 0.7877, 0.2666, 0.7175], ["O", 0.8888, 0.3906, 0.5707], ["Hf", 0.309, 0.6838, 0.5672], ["O", 0.2804, 0.385, 0.669], ["Ta", 0.4312, 0.3819, 0.9178], ["Ta", 0.266, 0.7838, 0.8165], ["O", 0.0192, 0.1457, 0.564], ["O", 0.5452, 0.5007, 0.4745], ["O", 0.626, 0.6349, 0.9852], ["Ta", 0.9804, 0.2186, 0.9028], ["O", 0.1583, 0.4549, 0.8045], ["O", 0.6327, 0.1178, 0.9869], ["O", 0.7741, 0.1198, 0.5652], ["Hf", 0.5168, 0.7146, 0.6408], ["O", 0.0246, 0.8264, 0.9486], ["O", 0.9054, 0.6142, 0.595], ["O", 0.376, 0.5989, 0.6187], ["O", 0.4611, 0.2677, 0.9604], ["O", 0.3043, 0.1193, 0.6225], ["O", 0.1242, 0.1262, 0.8889], ["O", 0.1848, 0.2963, 0.467], ["O", 0.237, 0.9673, 0.9516], ["O", 0.9589, 0.2703, 0.9585], ["O", 0.9917, 0.8901, 0.7663], ["O", 0.6524, 0.5481, 0.556], ["Hf", 0.1248, 0.8703, 0.7173], ["O", 0.3566, 0.4047, 0.4395], ["Hf", 0.185, 0.2283, 0.66], ["O", 0.945, 0.0399, 0.9228], ["O", 0.9646, 0.8794, 0.8672], ["Hf", 0.7613, 0.4877, 0.7904], ["Hf", 0.4573, 0.4254, 0.6527], ["O", 0.4475, 0.3544, 0.594], ["Hf", 0.6326, 0.7365, 0.5318], ["O", 0.8934, 0.6375, 0.7901], ["Hf", 0.7608, 0.4955, 0.6096], ["Hf", 0.2203, 0.5882, 0.6829], ["Hf", 0.1976, 0.4951, 0.4943], ["Hf", 0.1874, 0.47, 0.8628], ["O", 0.5276, 0.2559, 0.5237], ["O", 0.889, 0.1928, 0.6489], ["O", 0.5641, 0.2996, 0.8842], ["Ta", 0.6697, 0.2198, 0.847], ["O", 0.6481, 0.7729, 0.6002], ["O", 0.5138, 0.5344, 0.9107], ["O", 0.8768, 0.3696, 0.44], ["O", 0.7724, 0.8419, 0.8143], ["O", 0.1382, 0.6291, 0.9791], ["O", 0.0047, 0.8059, 0.6756], ["O", 0.1455, 0.6037, 0.5469], ["Hf", 0.5183, 0.4386, 0.5327], ["Hf", 0.6929, 0.2085, 0.667], ["O", 0.2415, 0.892, 0.7745], ["O", 0.6016, 0.7195, 0.8737], ["Hf", 0.0559, 0.5564, 0.7674], ["O", 0.372, 0.8681, 0.4435], ["O", 0.5525, 0.8165, 0.779], ["Ta", 0.8381, 0.887, 0.917], ["O", 0.6836, 0.319, 0.801], ["O", 0.7082, 0.7238, 0.4747], ["O", 0.4497, 0.7721, 0.9556], ["O", 0.1502, 0.6826, 0.7345], ["O", 0.2843, 0.6271, 0.8723], ["Hf", 0.1228, 0.1818, 0.5135], ["O", 0.5412, 0.0593, 0.5725], ["Hf", 0.6037, 0.8836, 0.835], ["O", 0.6688, 0.0381, 0.6504], ["O", 0.2817, 0.1311, 0.5329], ["O", 0.7033, 0.9422, 0.8895], ["Hf", 0.412, 0.1791, 0.5724]]}, "definitions": "The barrier for holes is the channel's valence edge less the insulator's, and that for electrons is the insulator's conduction edge less the channel's. By our own rule, the glass's valence edge passes over one filled level for every 20 anions, which in oxides usually puts it 0.2 to 0.7 eV under the highest, and with nitrogen can put it further. Its conduction edge passes over up to as many empty levels that are spread over fewer than ten atoms.", "run_times": ["r²SCAN and HSE06 on the channel's crystal in our DFT code (8 atoms): 26 s on 16 vCPUs (Intel Xeon).", "melt, quench and vibrations of the glass with PET-MAD, 6 runs (104 atoms): 1,465 to 3,469 s each on 4 vCPUs (AMD EPYC, Intel Xeon).", "r²SCAN relaxation of the glass in our DFT code, 6 runs (104 atoms): 164 to 480 s each on 16 vCPUs (AMD EPYC).", "levels of the glass in our DFT code, once with HSE06 and twice with dielectric-dependent PBE0, 6 runs (104 atoms): 425 to 805 s each on 16 vCPUs (AMD EPYC, Intel Xeon).", "melt and quench of the insulator on the channel with PET-MAD, 10 runs (211 atoms): 622 to 1,787 s each on 16 vCPUs (AMD EPYC, Intel Xeon).", "r²SCAN relaxation of the stack in our DFT code, 10 runs (211 atoms): 132 to 311 s each on 16 vCPUs (AMD EPYC, Intel Xeon)."]}